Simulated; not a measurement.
{"material": "Ta₂Ni on ZnO(0001)", "family": "contacts to zinc oxide and gallium oxide", "design": {"semiconductor": "ZnO", "face": "(0001)", "contact": "Ta2Ni"}, "name": "Ta₂Ni on ZnO(0001)", "semiconductor": "ZnO", "semiconductor_face": "(0001)", "contact": "Ta2Ni", "contact_structure": "relaxed from COD 1524530", "contact_space_group": "I4/mcm", "spin": "none, so any magnetic order is left out", "terminating_element": null, "segregated_element": null, "method": "Periodic cells of alternating semiconductor and contact, each with two interfaces and its own orientation of the contact, which takes the strain. The learned potential PET-MAD chose each cell's endings and arrangement. Our DFT code then relaxed all but the semiconductor's middle in r²SCAN (PAW, 480 eV). A barrier joins r²SCAN's Fermi level to the bulk's HSE06 band edges through the electrostatic potential in that middle, with spin–orbit coupling in the valence edge. It is the named face's, and the interface energy is the mean of that face's and the opposite one's. The interface energy is against the bulk semiconductor and the strained contact, whose strain energy is the learned potential's, at the chemical potentials given, which are in the middle of any range that is left free, and against the pure element for any added atoms. That with no reservoir has each cell at the potentials that favour it least, of those that the two crystals allow. A relaxation has settled once its forces are under 0.12 eV/Å and the next step promises under 0.03 eV, or once they are under 0.35 eV/Å and two steps have gained under 0.03 eV.", "check_against_measurements": {"summary": "This method failed its comparison with measurements on such contacts. Against published electron barriers of 28 contacts on ZnO and β-Ga₂O₃, it was 0.57 eV off (root mean square), and 0.28 eV too low on average. The difference between two contacts was 0.75 eV off, which is worse than the 0.25 eV of predicting none, as it makes barriers vary with the metal far more than measured ones do. Compounds and interface energies are unchecked. That comparison came before the search was made to favour stoichiometric faces, and a rerun of most of its cases was still worse than predicting none. The calculated gaps of ZnO and β-Ga₂O₃ are only 2.50 and 4.19 eV, against a measured 3.35 (as quoted in Allen's thesis, University of Canterbury, 2008) and 4.88 (as quoted by Mock et al., Physical Review B 96, 245205, 2017), so hole barriers are probably too low. So these values are this method's, and aren't known to be a real contact's.", "properties": {}}, "notes": ["on this polar face the barrier is rough, as the potential's slope in the semiconductor's middle is followed in a straight line to the face", "every interface is clean and at 0 K; the search lets the outer 3 to 4 Å of each crystal mix, which for a reactive metal can take up most or all of the contact, as that may be only 11 Å thick", "the search is short and can miss the lowest arrangement, and the barriers have no image lowering or band bending", "the k-mesh is shifted to leave out the zone's centre, so states at a band's very edge aren't sampled; a negative barrier means that the Fermi level lies in the band, and its size is rough", "VASP supplied the band edges' small steps from the k-mesh to the true extrema, and the spin–orbit shift", "in choosing the cells, any more or less O than a stoichiometric face has was priced at whichever end of the semiconductor's range of chemical potentials favours it least", "the search could add or remove outer atoms, so the element that meets the contact needn't be the one that usually ends this face"], "caution": "Some of these results are doubtful; see the notes after them.", "electron_barrier_eV": -0.86, "hole_barrier_eV": 3.36, "hse06_band_gap_eV": 2.5, "interface_energy_J_per_m2": -1.73, "interface_energy_with_no_reservoir_J_per_m2": 0.34, "values_are": "means over the cells", "cells_without_a_result": 0, "barrier_standard_error_eV": 0.27, "barrier_standard_error_is": "from the 0.27 eV by which such a contact's cells usually scatter", "chemical_potentials_against_the_elements_eV": {"Zn": -1.64, "O": -1.64, "Ta": -0.19, "Ni": -0.38}, "cells": [{"contact_face": "(110)", "contact_strains_percent": [2.1, -2.1], "area_angstrom2": 63.6, "formula": "Ni18O64Ta45Zn55", "electron_barrier_eV": -0.86, "hole_barrier_eV": 3.36, "interface_energy_J_per_m2": -1.73, "rough_electron_barrier_at_the_opposite_face_eV": -0.08, "k_mesh": [4, 4, 1], "largest_force_eV_per_angstrom": 0.066, "relaxation_settled": true, "thickest_mixed_layer_angstrom": 1.4, "contact_atoms": 63, "contact_atoms_over_3.6_angstrom_from_the_semiconductors": 37, "structure_from_the_learned_potential": {"lattice_angstrom": [[-1.619, 8.415, 0.0], [-6.478, -5.61, 0.0], [-1.181, 3.316, 37.174]], "species": ["Ta", "Ta", "Ta", "Ni", "Ni", "Ni", "Ni", "Ni", "Ni", "Ta", "Ta", "Ta", "Ta", "Ta", "Ta", "Ta", "Ta", "Ta", "O", "O", "Zn", "O", "O", "O", "O", "O", "Ta", "Zn", "Zn", "Zn", "Zn", "Zn", "O", "O", "O", "O", "O", "O", "O", "Zn", "Zn", "Zn", "Zn", "Zn", "Zn", "Zn", "O", "O", "O", "O", "O", "O", "O", "Zn", "Zn", "Zn", "Zn", "Zn", "Zn", "Zn", "O", "O", "O", "O", "O", "O", "O", "Zn", "Zn", "Zn", "Zn", "Zn", "Zn", "Zn", "O", "O", "O", "O", "O", "O", "O", "Zn", "Zn", "Zn", "Zn", "Zn", "Zn", "Zn", "O", "O", "O", "O", "O", "O", "O", "Zn", "Zn", "Zn", "Zn", "Zn", "Zn", "Zn", "O", "O", "O", "O", "O", "O", "O", "Zn", "Zn", "Zn", "Zn", "Zn", "Zn", "Zn", "Zn", "Zn", "O", "O", "Zn", "O", "O", "O", "Zn", "Zn", "Zn", "O", "Zn", "O", "O", "O", "O", "O", "O", "Ta", "O", "O", "Ta", "O", "Ta", "Ta", "Ta", "Ta", "Ta", "Ta", "Ta", "Ta", "Ta", "Ni", "Ni", "Ni", "Ni", "Ni", "Ni", "Ta", "Ta", "Ta", "Ta", "Ta", "Ta", "Ta", "Ta", "Ta", "Ta", "Ta", "Ta", "Ni", "Ni", "Ni", "Ni", "Ni", "Ni", "Ta", "Ta", "Ta", "Ta", "Ta", "Ta", "Ta", "Ta", "Ta"], "cartesian_positions_angstrom": [[-2.992, 2.875, -15.398], [-4.587, -1.785, -15.389], [-7.864, 1.959, -15.369], [-2.159, 5.214, -14.659], [-5.406, -4.133, -14.63], [-6.179, 0.082, -14.633], [-4.603, 4.761, -14.569], [-3.773, 0.568, -14.545], [-1.356, 1.025, -14.492], [-7.046, -2.256, -13.907], [-2.166, -1.292, -13.781], [-5.415, 2.402, -13.766], [-7.479, 0.624, -12.57], [-4.421, -3.105, -12.502], [-3.212, 4.326, -12.451], [-4.807, -0.423, -12.425], [-6.311, -5.063, -12.401], [-2.695, 1.525, -12.25], [-3.063, 6.315, -12.041], [-4.398, 2.743, -12.0], [-7.057, -1.805, -11.405], [-1.376, 0.773, -10.965], [-3.857, -1.839, -10.891], [-7.684, 1.75, -10.864], [-6.474, 3.97, -10.8], [-4.215, 0.724, -10.759], [-5.754, 1.987, -10.613], [-1.841, -1.066, -10.288], [-4.677, 4.818, -9.997], [-6.701, -3.528, -9.83], [-2.314, 4.132, -9.795], [-5.375, -1.149, -9.801], [-6.268, 1.843, -8.594], [-1.642, -0.96, -8.347], [-4.926, 4.74, -8.076], [-3.178, 1.952, -8.152], [-1.686, 4.684, -8.036], [-4.879, -0.924, -7.999], [-6.476, -3.83, -7.982], [-8.051, 2.659, -7.65], [-3.212, 0.102, -7.602], [-4.776, 2.822, -7.541], [-6.533, 0.069, -7.534], [-3.291, 5.683, -7.439], [-1.638, 2.778, -7.367], [-4.898, -2.807, -7.368], [-4.871, -2.804, -5.443], [-6.481, 0.035, -5.584], [-3.225, 0.007, -5.602], [-4.876, 2.806, -5.584], [0.014, -0.058, -5.664], [-1.607, 2.802, -5.438], [-3.245, 5.627, -5.508], [-6.478, -3.812, -4.894], [-1.606, 4.694, -4.889], [-4.849, -0.901, -4.908], [-6.479, 1.882, -4.89], [-1.625, -0.907, -4.898], [-3.262, 1.858, -4.897], [-4.854, 4.661, -4.883], [-6.478, -3.74, -2.929], [-1.619, 4.675, -2.929], [-4.858, -0.935, -2.929], [-6.478, 1.87, -2.929], [-1.619, -0.935, -2.929], [-3.239, 1.87, -2.929], [-4.858, 4.675, -2.929], [-4.858, -2.805, -2.296], [-6.478, 0.0, -2.296], [-3.239, 0.0, -2.296], [-4.858, 2.805, -2.296], [0.0, 0.0, -2.296], [-1.619, 2.805, -2.296], [-3.239, 5.61, -2.296], [-4.858, -2.805, -0.316], [-6.478, 0.0, -0.316], [-3.239, 0.0, -0.316], [-4.858, 2.805, -0.316], [0.0, 0.0, -0.316], [-1.619, 2.805, -0.316], [-3.239, 5.61, -0.316], [-6.478, -3.74, 0.316], [-1.619, 4.675, 0.316], [-4.858, -0.935, 0.316], [-6.478, 1.87, 0.316], [-1.619, -0.935, 0.316], [-3.239, 1.87, 0.316], [-4.858, 4.675, 0.316], [-6.478, -3.74, 2.296], [-1.619, 4.675, 2.296], [-4.858, -0.935, 2.296], [-6.478, 1.87, 2.296], [-1.619, -0.935, 2.296], [-3.239, 1.87, 2.296], [-4.858, 4.675, 2.296], [-4.858, -2.805, 2.929], [-6.478, 0.0, 2.929], [-3.239, 0.0, 2.929], [-4.858, 2.805, 2.929], [0.0, 0.0, 2.929], [-1.619, 2.805, 2.929], [-3.239, 5.61, 2.929], [-4.866, -2.803, 4.92], [-6.457, -0.001, 4.923], [-3.225, -0.004, 4.932], [-4.859, 2.821, 4.939], [-0.011, -0.03, 4.933], [-1.638, 2.789, 4.954], [-3.257, 5.647, 4.938], [-6.467, -3.768, 5.463], [-1.626, 4.694, 5.405], [-4.837, -0.939, 5.518], [-6.476, 1.868, 5.513], [-1.63, -0.913, 5.594], [-3.274, 1.842, 5.522], [-4.867, 4.693, 5.499], [-1.64, 2.807, 7.823], [-4.856, 2.895, 8.07], [-1.654, 4.695, 7.421], [-4.824, -0.95, 7.508], [-3.227, 5.615, 8.03], [-4.868, 4.746, 7.533], [-3.289, 1.848, 7.568], [-1.64, -0.912, 7.652], [-6.479, -0.071, 8.003], [-4.892, -2.792, 8.117], [-3.27, 0.001, 8.334], [-6.443, 1.848, 7.522], [-8.077, 2.788, 8.19], [-6.469, -3.786, 7.475], [-6.653, -0.208, 10.027], [-5.445, -2.782, 10.081], [-4.196, 0.088, 10.171], [-7.277, 2.762, 10.036], [-2.281, 3.926, 10.284], [-0.95, 2.489, 10.473], [-4.901, 3.41, 10.161], [-1.626, 0.653, 10.275], [-5.72, 1.524, 10.496], [-2.961, 6.435, 11.086], [-5.203, -1.26, 11.566], [-6.294, 4.323, 11.564], [-1.388, 5.27, 11.709], [-3.593, 3.295, 11.734], [-1.938, 8.096, 11.728], [-3.079, 0.736, 11.765], [-2.554, -2.217, 12.732], [-5.8, 1.521, 13.141], [-0.874, 2.482, 13.14], [-1.728, 0.1, 13.845], [-4.958, 3.907, 13.823], [-6.563, -0.814, 13.849], [-7.379, 3.416, 13.852], [-2.549, 4.367, 13.834], [-4.129, -0.371, 13.824], [-1.773, 6.664, 14.635], [-3.342, 2.005, 14.666], [-4.921, -2.667, 14.585], [-6.016, 2.888, 16.024], [-1.18, 3.82, 16.026], [-2.796, -0.864, 16.028], [-0.659, 1.119, 16.027], [-3.898, 4.867, 16.026], [-5.497, 0.186, 16.024], [-4.954, -2.672, 17.405], [-1.726, 6.672, 17.423], [-3.342, 2.003, 17.437], [-7.386, 3.407, 18.198], [-2.531, 4.338, 18.209], [-4.153, -0.338, 18.209], [-4.958, 3.871, 18.21], [-6.579, -0.804, 18.202], [-1.72, 0.133, 18.21], [-5.77, 1.535, 19.008], [-0.911, 2.474, 19.008], [-4.153, 6.204, 18.997], [-3.596, 3.354, 20.421], [-5.222, -1.328, 20.391], [-1.966, 8.031, 20.368], [-4.685, -4.015, 20.39], [-1.472, 5.32, 20.398], [-3.094, 0.662, 20.392]]}, "structure_relaxed_in_r2scan": {"lattice_angstrom": [[-1.619, 8.415, 0.0], [-6.478, -5.61, 0.0], [-1.196, 3.314, 37.231]], "species": ["Ta", "Ta", "Ta", "Ni", "Ni", "Ni", "Ni", "Ni", "Ni", "Ta", "Ta", "Ta", "Ta", "Ta", "Ta", "Ta", "Ta", "Ta", "O", "O", "Zn", "O", "O", "O", "O", "O", "Ta", "Zn", "Zn", "Zn", "Zn", "Zn", "O", "O", "O", "O", "O", "O", "O", "Zn", "Zn", "Zn", "Zn", "Zn", "Zn", "Zn", "O", "O", "O", "O", "O", "O", "O", "Zn", "Zn", "Zn", "Zn", "Zn", "Zn", "Zn", "O", "O", "O", "O", "O", "O", "O", "Zn", "Zn", "Zn", "Zn", "Zn", "Zn", "Zn", "O", "O", "O", "O", "O", "O", "O", "Zn", "Zn", "Zn", "Zn", "Zn", "Zn", "Zn", "O", "O", "O", "O", "O", "O", "O", "Zn", "Zn", "Zn", "Zn", "Zn", "Zn", "Zn", "O", "O", "O", "O", "O", "O", "O", "Zn", "Zn", "Zn", "Zn", "Zn", "Zn", "Zn", "Zn", "Zn", "O", "O", "Zn", "O", "O", "O", "Zn", "Zn", "Zn", "O", "Zn", "O", "O", "O", "O", "O", "O", "Ta", "O", "O", "Ta", "O", "Ta", "Ta", "Ta", "Ta", "Ta", "Ta", "Ta", "Ta", "Ta", "Ni", "Ni", "Ni", "Ni", "Ni", "Ni", "Ta", "Ta", "Ta", "Ta", "Ta", "Ta", "Ta", "Ta", "Ta", "Ta", "Ta", "Ta", "Ni", "Ni", "Ni", "Ni", "Ni", "Ni", "Ta", "Ta", "Ta", "Ta", "Ta", "Ta", "Ta", "Ta", "Ta"], "cartesian_positions_angstrom": [[-3.001, 2.895, -15.417], [-4.577, -1.77, -15.4], [-7.874, 1.969, -15.374], [-2.133, 5.221, -14.656], [-5.397, -4.135, -14.657], [-6.177, 0.102, -14.61], [-4.589, 4.783, -14.546], [-3.765, 0.596, -14.486], [-1.364, 1.045, -14.485], [-7.024, -2.255, -13.896], [-2.158, -1.298, -13.826], [-5.421, 2.444, -13.77], [-7.467, 0.634, -12.536], [-4.456, -3.065, -12.502], [-3.211, 4.37, -12.436], [-4.816, -0.437, -12.366], [-6.324, -5.029, -12.397], [-2.675, 1.603, -12.24], [-3.083, 6.37, -12.04], [-4.414, 2.793, -12.011], [-7.097, -1.83, -11.395], [-1.395, 0.776, -10.937], [-3.847, -1.777, -10.834], [-7.695, 1.783, -10.892], [-6.459, 3.963, -10.751], [-4.143, 0.801, -10.817], [-5.746, 1.993, -10.63], [-1.908, -1.044, -10.29], [-4.696, 4.846, -10.006], [-6.637, -3.562, -9.842], [-2.334, 4.163, -9.775], [-5.458, -1.264, -9.776], [-6.265, 1.824, -8.606], [-1.641, -0.981, -8.34], [-4.927, 4.724, -8.067], [-3.176, 1.945, -8.13], [-1.68, 4.673, -8.007], [-4.879, -0.93, -7.999], [-6.474, -3.857, -7.966], [-8.046, 2.636, -7.667], [-3.21, 0.091, -7.617], [-4.782, 2.812, -7.555], [-6.523, 0.063, -7.545], [-3.3, 5.665, -7.436], [-1.619, 2.76, -7.366], [-4.898, -2.816, -7.369], [-4.874, -2.81, -5.436], [-6.48, 0.028, -5.583], [-3.224, -0.001, -5.598], [-4.877, 2.798, -5.582], [0.016, -0.071, -5.666], [-1.606, 2.795, -5.428], [-3.248, 5.618, -5.497], [-6.477, -3.823, -4.9], [-1.604, 4.69, -4.896], [-4.849, -0.906, -4.914], [-6.478, 1.874, -4.893], [-1.622, -0.913, -4.903], [-3.262, 1.852, -4.906], [-4.857, 4.654, -4.887], [-6.478, -3.74, -2.929], [-1.619, 4.675, -2.929], [-4.858, -0.935, -2.929], [-6.478, 1.87, -2.929], [-1.619, -0.935, -2.929], [-3.239, 1.87, -2.929], [-4.858, 4.675, -2.929], [-4.858, -2.805, -2.296], [-6.478, 0.0, -2.296], [-3.239, 0.0, -2.296], [-4.858, 2.805, -2.296], [0.0, 0.0, -2.296], [-1.619, 2.805, -2.296], [-3.239, 5.61, -2.296], [-4.858, -2.805, -0.316], [-6.478, 0.0, -0.316], [-3.239, 0.0, -0.316], [-4.858, 2.805, -0.316], [0.0, 0.0, -0.316], [-1.619, 2.805, -0.316], [-3.239, 5.61, -0.316], [-6.478, -3.74, 0.316], [-1.619, 4.675, 0.316], [-4.858, -0.935, 0.316], [-6.478, 1.87, 0.316], [-1.619, -0.935, 0.316], [-3.239, 1.87, 0.316], [-4.858, 4.675, 0.316], [-6.478, -3.74, 2.296], [-1.619, 4.675, 2.296], [-4.858, -0.935, 2.296], [-6.478, 1.87, 2.296], [-1.619, -0.935, 2.296], [-3.239, 1.87, 2.296], [-4.858, 4.675, 2.296], [-4.858, -2.805, 2.929], [-6.478, 0.0, 2.929], [-3.239, 0.0, 2.929], [-4.858, 2.805, 2.929], [0.0, 0.0, 2.929], [-1.619, 2.805, 2.929], [-3.239, 5.61, 2.929], [-4.862, -2.796, 4.908], [-6.45, 0.005, 4.915], [-3.225, -0.0, 4.925], [-4.863, 2.822, 4.932], [-0.005, -0.035, 4.924], [-1.637, 2.79, 4.946], [-3.254, 5.653, 4.936], [-6.458, -3.769, 5.46], [-1.617, 4.699, 5.411], [-4.835, -0.935, 5.534], [-6.472, 1.868, 5.541], [-1.628, -0.899, 5.6], [-3.277, 1.847, 5.532], [-4.868, 4.695, 5.5], [-1.615, 2.795, 7.815], [-4.844, 2.903, 8.107], [-1.636, 4.694, 7.424], [-4.819, -0.947, 7.519], [-3.215, 5.628, 7.979], [-4.86, 4.75, 7.529], [-3.281, 1.855, 7.567], [-1.635, -0.895, 7.665], [-6.469, -0.072, 8.055], [-4.884, -2.789, 8.13], [-3.272, 0.012, 8.348], [-6.434, 1.844, 7.544], [-8.059, 2.795, 8.205], [-6.441, -3.797, 7.457], [-6.663, -0.24, 10.079], [-5.424, -2.776, 10.086], [-4.209, 0.089, 10.185], [-7.306, 2.782, 10.085], [-2.296, 3.905, 10.321], [-0.952, 2.495, 10.472], [-4.917, 3.39, 10.154], [-1.652, 0.68, 10.3], [-5.72, 1.525, 10.528], [-3.03, 6.428, 11.1], [-5.241, -1.292, 11.622], [-6.337, 4.344, 11.62], [-1.426, 5.305, 11.741], [-3.636, 3.287, 11.762], [-1.964, 8.062, 11.754], [-3.115, 0.727, 11.796], [-2.535, -2.212, 12.86], [-5.772, 1.536, 13.154], [-0.865, 2.49, 13.112], [-1.734, 0.13, 13.851], [-4.968, 3.917, 13.857], [-6.568, -0.793, 13.875], [-7.377, 3.404, 13.876], [-2.546, 4.342, 13.835], [-4.136, -0.373, 13.854], [-1.768, 6.672, 14.643], [-3.336, 2.012, 14.672], [-4.94, -2.666, 14.606], [-6.024, 2.882, 16.064], [-1.174, 3.816, 16.06], [-2.787, -0.867, 16.032], [-0.637, 1.126, 16.063], [-3.871, 4.87, 16.032], [-5.49, 0.187, 16.057], [-4.95, -2.683, 17.431], [-1.716, 6.665, 17.435], [-3.335, 1.998, 17.453], [-7.377, 3.407, 18.255], [-2.529, 4.329, 18.256], [-4.141, -0.339, 18.248], [-4.949, 3.865, 18.25], [-6.566, -0.813, 18.247], [-1.714, 0.129, 18.236], [-5.763, 1.531, 19.053], [-0.904, 2.467, 19.063], [-4.154, 6.197, 19.028], [-3.602, 3.354, 20.497], [-5.203, -1.336, 20.434], [-1.968, 8.018, 20.413], [-4.658, -4.02, 20.474], [-1.454, 5.325, 20.43], [-3.067, 0.662, 20.433]]}}], "notes_on_the_results": {"notes": ["in cell 1 the two interfaces together hold much more O than the semiconductor's formula gives, as the search could add and remove atoms; a real contact with less O to draw on could have another barrier", "at electron barriers under 0.37 eV the Fermi level is inside r²SCAN's own conduction band, whose electrons may hold the barrier up", "a negative interface energy may mean that the two crystals gain by reacting, or may come from where a free chemical potential was put in its range. The barrier is that of the arrangements found, and another search could give a different one", "the search could add or remove atoms at the chemical potentials given, as if from a reservoir, and the interface energy includes what that gained; had the two crystals been their only source, with pure elements left over, the same cells would give 0.34 J/m², or less if those elements reacted in turn"]}, "run_times": ["structure search with the learned potential PET-MAD, 2 runs (182 to 201 atoms): 716 to 747 s each on 16 vCPUs (Intel Xeon).", "r²SCAN relaxation in our DFT code (182 atoms): 1,109 s on 16 vCPUs (Intel Xeon).", "r²SCAN single point in our DFT code (182 atoms): 1,858 s on 16 vCPUs (Intel Xeon)."]}